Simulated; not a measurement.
{"reaction": "Ga(NEt2)3 → Ga(NEt2)2 + NEt2", "what": "Loss of NEt2 from tris(diethylamido)gallium as a radical, in the gas", "ligands": {"NEt2": "diethylamido"}, "about": "Each species is calculated as one uncharged molecule in vacuum, in its lowest form found, whatever its form in a real solid, liquid or vapour. Molecules are chosen to fill series, and some have never been made.", "series": ["Loss of NEt2 from M(NEt2)3 as a radical, in the gas", "Loss of X from GaX3 as a radical, in the gas", "Loss of NEt2 from Ga(NEt2)Z2 as a radical, in the gas"], "method": {"program": "The DFT code, in Gaussian basis sets, with all electrons and scalar relativity (X2C).", "structures": "Shapes, conformers and spins were searched with the learned potential OrbMol-v2. The lowest few of each spin were then relaxed in PBE0-D3(BJ), which also gave the harmonic vibrations. That used x2c-TZVPPall on C and H, and the energies' basis on other atoms.", "energies": "Single points on those structures, each with a search for lower electronic states, in x2c-TZVPPall (quadruple zeta from K on) with added diffuse functions, and with no counterpoise correction. Open shells are unrestricted, and so is a singlet where that lowers it. Each species has the spin that is lowest in ωB97M-V, which is the main method. ωB97M(2) is a double hybrid.", "CCSD(T)": "On restricted Hartree–Fock orbitals, in x2c-TZVPPall, plus MP2's change on going to x2c-QZVPPall with added diffuse functions. Hf to Hg instead have cc-pwCVTZ-PP and cc-pwCVQZ-PP, with core potentials. The valence is correlated, with any shells just under it, and the rest is frozen. It isn't extrapolated to a complete basis.", "thermal_terms": "An ideal gas at 1 bar, of rigid rotors with PBE0-D3(BJ)'s unscaled harmonic vibrations. The entropy of modes under about 100 cm⁻¹ is damped by Grimme's formula. Only one conformer counts, so entropies and free energies of floppy molecules are rough. All the methods share these terms, and the spin–orbit shift.", "charges_and_bond_orders": "Intrinsic charges and spin populations come from the DFT code's own form of intrinsic atomic orbitals, and bond orders are Wiberg–Mayer indices in similar orbitals.", "spin_orbit_coupling": "Only degenerate radicals' first-order lowering is counted, from their PBE0 orbitals, or for a free atom from the DFT code's built-in PBE atom."}, "check_against_measurements": "This reaction counts as unchecked, as the check had too few cases like it. On 36 measured main-group bond enthalpies (nearly all to H, halogens or alkyls, and none of them to Ga or In), ωB97M-V is off by a mean of 10 kJ/mol (3.1%), and passes the marks that were set beforehand.", "check_of_the_search": "Of 139 random reactions that were searched again, with 2.5 times the effort and other random starts, 0 of 263 species and 2 of 32 saddles came out over 4 kJ/mol lower. The largest fall in a barrier was 41 kJ/mol (13%). The reaction enthalpies moved by a mean of 0.1 kJ/mol (0.04%). That leaves out 1 whose repeat hadn't ended.", "products_less_reactants": {"enthalpy_at_298_K_kJ_per_mol": {"ωB97M-V": 309.0, "PBE0-D3(BJ)": 290.9, "r²SCAN-D4": 272.2, "ωB97M(2)": 316.0, "CCSD(T)": 319.5}, "agreement": "The 5 values agree on its sign. They span 47 kJ/mol, or 15% of ωB97M-V's.", "its_parts_kJ_per_mol": {"ωB97M-V electronic energy": 322.6, "spin–orbit shift": 0.0, "PBE0-D3(BJ) zero-point energy": -15.7, "heating to 298 K": 2.1}, "PBE0-D3(BJ)_entropy_at_298_K_J_per_mol_K": 211, "ωB97M-V_Gibbs_energy_at_1_bar_kJ_per_mol": {"298 K": 246, "500 K": 203, "700 K": 160}, "D3(BJ)_dispersion's_part_of_PBE0's_value_kJ_per_mol": 30.6}, "the_broken_bond_in_PBE0-D3(BJ)": {"ligand": "NEt2", "distances_Å": {"Ga–N": 1.829}, "bond_order": 0.94, "relaxed_force_constant_N_per_m": 324, "ligand's_intrinsic_charge_e": -0.29, "ligand's_Bader_charge_e": -0.56, "electronic_energy_to_part_the_unrelaxed_fragments_kJ_per_mol": 326, "their_relaxation_afterwards_kJ_per_mol": {"the rest": -11, "the ligand": -12}}, "ceilings_on_the_rate": {"method": "A rough ceiling, as no path was searched: the equilibrium constant, times the rate at which the two products would rejoin if every collision of hard spheres 5 Å across did so, and at most kT/h. A barrier to rejoining, a change of spin or the need to line up makes the real rate lower, perhaps by powers of ten. It's the forward rate alone, in the high-pressure limit, so a small molecule at a reactor's pressure can be far slower, and a surface far faster. The rates aren't checked against measurements, and an error of 10 kJ/mol changes one 8-fold at 300 °C. The methods share their entropies, whose error can be tenfold too, and isn't in the spread.", "200 °C": {"log10_of_the_rate_per_s": {"ωB97M-V": -13.3, "PBE0-D3(BJ)": -11.3, "r²SCAN-D4": -9.2, "ωB97M(2)": -14.1, "CCSD(T)": -14.5}, "spread_across_methods_in_powers_of_ten": 5.2, "in_ωB97M-V": {"set_by": "the products' parting", "ΔH_kJ_per_mol": 308, "log10_of_the_prefactor_of_exp(−ΔH/RT)_per_s": 20.7}}, "300 °C": {"log10_of_the_rate_per_s": {"ωB97M-V": -7.4, "PBE0-D3(BJ)": -5.7, "r²SCAN-D4": -4.0, "ωB97M(2)": -8.0, "CCSD(T)": -8.3}, "spread_across_methods_in_powers_of_ten": 4.3, "in_ωB97M-V": {"set_by": "the products' parting", "ΔH_kJ_per_mol": 307, "log10_of_the_prefactor_of_exp(−ΔH/RT)_per_s": 20.6}}, "400 °C": {"log10_of_the_rate_per_s": {"ωB97M-V": -3.2, "PBE0-D3(BJ)": -1.8, "r²SCAN-D4": -0.4, "ωB97M(2)": -3.8, "CCSD(T)": -4.0}, "spread_across_methods_in_powers_of_ten": 3.7, "in_ωB97M-V": {"set_by": "the products' parting", "ΔH_kJ_per_mol": 306, "log10_of_the_prefactor_of_exp(−ΔH/RT)_per_s": 20.5}}}, "species": [{"species": "Ga(NEt2)3", "name": "tris(diethylamido)gallium", "formula": "C12H30GaN3", "spin": "singlet", "starts_relaxed": {"by the learned potential": 48, "by DFT, until clearly higher": 2}, "in_PBE0-D3(BJ)": {"bonds_to_the_centre": [{"ligand": "NEt2", "count": 3, "distances_Å": {"Ga–N": 1.827}, "bond_order": 0.91, "relaxed_force_constant_N_per_m": 324, "ligand's_intrinsic_charge_e": -0.29}], "angles_degrees": {"N–Ga–N": [115, 121, 125]}, "centre's_charge_e": {"intrinsic": 0.87, "Bader": 1.65}, "dipole_moment_D": 0.36, "highest_filled_level_eV": -5.63, "orbital_gap_eV": 5.41, "zero_point_energy_kJ_per_mol": 1093.7, "entropy_at_298_K_J_per_mol_K": 658, "strongest_harmonic_infrared_bands_[cm⁻¹,km/mol]": [[1217, 198], [2950, 243], [2975, 225], [3114, 161], [3123, 208]], "atoms_Å": "Ga 0.000 0.000 0.000; C -2.779 -0.200 -1.679; C -2.862 0.324 -0.259; N -1.601 0.856 0.207; C -1.704 1.943 1.153; C -2.203 1.537 2.533; H -2.492 0.599 -2.365; H -3.740 -0.607 -2.002; H -2.038 -0.998 -1.762; H -3.603 1.134 -0.224; H -3.261 -0.469 0.394; H -0.721 2.412 1.258; H -2.371 2.716 0.745; H -2.277 2.404 3.194; H -1.522 0.815 2.991; H -3.192 1.076 2.477; C 0.870 2.823 -1.327; C 1.704 2.350 -0.154; N 1.571 0.933 0.094; C 2.693 0.333 0.779; C 2.855 0.772 2.229; H 1.004 3.894 -1.490; H 1.162 2.297 -2.239; H -0.193 2.640 -1.158; H 1.458 2.961 0.730; H 2.762 2.555 -0.367; H 2.580 -0.754 0.751; H 3.619 0.566 0.231; H 1.965 0.511 2.808; H 3.000 1.851 2.306; H 3.718 0.285 2.690; C 0.639 -2.559 -2.632; C 1.182 -2.264 -1.240; N 0.193 -1.795 -0.296; C -0.787 -2.777 0.105; C -1.296 -2.543 1.515; H 0.216 -1.656 -3.078; H -0.146 -3.318 -2.600; H 1.431 -2.926 -3.289; H 1.658 -3.173 -0.843; H 1.971 -1.511 -1.321; H -1.648 -2.832 -0.581; H -0.312 -3.766 0.061; H -2.043 -3.291 1.790; H -0.473 -2.593 2.231; H -1.765 -1.560 1.607"}}, {"species": "Ga(NEt2)2", "name": "bis(diethylamido)gallium", "formula": "C8H20GaN2", "spin": "doublet", "⟨S²⟩_in_ωB97M-V": 0.755, "starts_relaxed": {"by the learned potential": 48, "by DFT, until clearly higher": 2}, "in_PBE0-D3(BJ)": {"bonds_to_the_centre": [{"ligand": "NEt2", "count": 2, "distances_Å": {"Ga–N": 1.868}, "bond_order": 1.0, "relaxed_force_constant_N_per_m": 181, "ligand's_intrinsic_charge_e": -0.24}], "angles_degrees": {"N–Ga–N": [110]}, "centre's_charge_e": {"intrinsic": 0.48, "Bader": 0.99}, "centre's_intrinsic_spin_population": 0.64, "dipole_moment_D": 0.35, "highest_filled_level_eV": -5.03, "orbital_gap_eV": 2.76, "zero_point_energy_kJ_per_mol": 725.4, "entropy_at_298_K_J_per_mol_K": 532, "strongest_harmonic_infrared_bands_[cm⁻¹,km/mol]": [[1073, 73], [2971, 358], [3040, 73], [3115, 72], [3126, 124]], "atoms_Å": "Ga 0.000 0.000 0.000; C -0.414 1.489 -3.355; C -0.746 1.958 -1.945; N -1.235 0.933 -1.046; C -2.518 0.383 -1.419; C -3.136 -0.446 -0.313; H 0.362 0.720 -3.329; H -1.286 1.070 -3.860; H -0.049 2.321 -3.961; H 0.147 2.407 -1.503; H -1.502 2.757 -2.004; H -3.188 1.222 -1.656; H -2.467 -0.225 -2.334; H -4.120 -0.815 -0.608; H -3.249 0.147 0.598; H -2.515 -1.315 -0.077; C 0.441 2.382 2.782; C 0.778 2.426 1.297; N 1.252 1.180 0.728; C 2.526 0.742 1.248; C 3.134 -0.375 0.426; H -0.345 1.648 2.974; H 0.087 3.358 3.124; H 1.308 2.114 3.387; H -0.111 2.740 0.743; H 1.544 3.198 1.127; H 2.466 0.421 2.299; H 3.209 1.605 1.240; H 4.112 -0.658 0.819; H 3.255 -0.068 -0.615; H 2.500 -1.267 0.445"}}, {"species": "NEt2", "name": "diethylaminyl radical", "formula": "C4H10N", "smiles": "CC[N]CC", "spin": "doublet", "⟨S²⟩_in_ωB97M-V": 0.754}], "run_times": ["search over shapes, conformers and spins, with the learned potential OrbMol-v2, 3 runs (15 to 46 atoms): 29 to 947 s each on 4 vCPUs (AMD EPYC, Intel Xeon).", "PBE0-D3(BJ) relaxations and vibrations, in the DFT code, 2 runs (31 to 46 atoms): 497 to 695 s each on 16 vCPUs (AMD EPYC).", "single points in four functionals, with PBE0's charges and bond orders, in the DFT code, 2 runs (31 to 46 atoms): 134 to 351 s each on 16 vCPUs (AMD EPYC).", "PBE0-D3(BJ) relaxations and vibrations, in the DFT code (15 atoms): 48 s on 4 vCPUs (AMD EPYC).", "single points in four functionals, with PBE0's charges and bond orders, in the DFT code (15 atoms): 64 s on 4 vCPUs (AMD EPYC).", "CCSD(T) in a triple-zeta basis, and MP2 in a quadruple-zeta one, in the DFT code, 2 runs (31 to 46 atoms): 112 to 212 s each on one H200.", "CCSD(T) in a triple-zeta basis, and MP2 in a quadruple-zeta one, in the DFT code (15 atoms): 129 s on 16 vCPUs (AMD EPYC).", "PBE0-D3(BJ) single points of the two unrelaxed fragments, in the DFT code (31 atoms): 15 s on 16 vCPUs (AMD EPYC)."]}